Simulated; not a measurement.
{"formula": "RbAgZn2Cl6", "space_group": "C2/c", "property": "effective masses", "method": {"name": "r²SCAN+rVV10 without spin–orbit coupling or phonons, as the bare bands' conductivity masses, averaged over each edge's carriers at 300 K", "program": "The DFT code and BoltzTraP2 26.3.1", "known_error": "We have no test on bands as narrow as its holes', whose masses depend strongly on the functional, and whose real carriers often hop as small polarons, while in our tests the electrons' masses of 12 semiconductors were 8% off HSE06's."}, "notes": ["A carrier's mass is the harmonic mean over directions.", "The distance to the next band is the least at one k-point, among the states within 0.1 eV of the edge.", "Coordinates of k are in the reciprocal axes of the conventional cell.", "The remaining notes are on the crystal's structure and ground state.", "r²SCAN+rVV10 puts Cu's and Ag's filled d levels too high, so such a compound's gap is typically 1 to 2 eV too narrow, and can close."], "structure": {"cell": {"a": 12.86, "b": 14.241, "c": 6.151, "beta": 97.16}, "sites": [["Rb", "4e", 0, 0.1073, 0.25], ["Ag", "4e", 0, 0.6904, 0.25], ["Zn", "8f", 0.1982, 0.4213, 0.237], ["Cl", "8f", 0.118, 0.2917, 0.0938], ["Cl", "8f", 0.1296, 0.0921, 0.7433], ["Cl", "8f", 0.1412, 0.4381, 0.5786]], "relaxed_in": "r²SCAN+rVV10", "starting_structure": "a calculated one from the Alexandria database"}, "values": {"electron_mass_mₑ": 0.45, "electron_masses_by_direction_mₑ": {"at 30° from [101]": 0.39, "at 9° from [10−1]": 0.47, "along b": 0.52}, "electron_density_of_states_mass_mₑ": 0.45, "effective_density_of_conduction_states_at_300_K_per_cm3": 7.5e+18, "conduction_bottom_at": "Γ", "distance_to_the_next_conduction_band_eV": 1.28, "hole_mass_mₑ": 11, "hole_masses_by_direction_mₑ": {"at 23° from c": 9.7, "along b": 12, "at 3° from [101]": 13}, "hole_density_of_states_mass_mₑ": 11, "effective_density_of_valence_states_at_300_K_per_cm3": 9.7e+20, "valence_top_at": "zone-boundary point k = (0, 1, 0)", "distance_to_the_next_valence_band_eV": 0.0}, "ground_state": {"method": "r²SCAN+rVV10", "program": "dft", "energy_above_hull_meV_per_atom": 42, "magnetic_order": "none"}, "run_times": {"this_property": ["r²SCAN+rVV10 single point with band energies, 5 runs (20 atoms, 24 k-points): from 15 s (bands at 39 k-points) to 58 s (bands at 320 k-points) on 16 vCPUs (Intel Xeon), summing to 3.5 min.", "r²SCAN+rVV10 single point with band energies (20 atoms, 24 k-points, bands at 1 k-point): 23 s on 4 vCPUs (Intel Xeon).", "BoltzTraP2, band interpolation and Boltzmann transport (20 atoms, 3 bands, 399 irreducible k-points): 4 s on 4 vCPUs (AMD EPYC).", "Together these used 57 vCPU-minutes."]}}